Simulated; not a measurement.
{"material": "rutile TiO₂ with 1 Sc for Ti and 1 Sb for Ti in 8 formula units, in the lowest arrangement found, stress-free", "wanted": "its energy against competing phases", "series": ["rutile TiO₂ with 1 M for Ti and 1 Sb for Ti in 8 formula units, in the lowest arrangement found, stress-free: M changes", "rutile TiO₂ with 1 Sc for Ti in 8 formula units, made neutral, in the lowest arrangement found, stress-free: what makes it neutral changes", "rutile TiO₂ with 1 Sc for Ti and 1 M for Ti in 8 formula units, in the lowest arrangement found, stress-free: M changes", "rutile TiO₂ with n times 1 Sc for Ti and 1 Sb for Ti, in the lowest arrangement found, stress-free: the share changes"], "method": "Plane-wave PAW DFT in VASP 6.6.1 (a patched build, r10), at 0 K and without spin, in a neutral periodic cell, Ti₆ScSbO₁₆. It has a cutoff of 600 eV, mostly the GW potentials, a correction for Pulay stress, and 16 k-points, moved a quarter of a step off Γ. The learned potential PET-MAD relaxed all 4 distinct arrangements of the added and missing atoms. It then searched for distortions from 37 shaken starts, and PBEsol relaxed its lowest 3 minima and went on from the lowest. As the cell repeats, its added Sb and Sc atoms form endless sheets of sites under 4.7 Å apart. Each functional relaxed the atoms and the lattice itself, and went on downhill wherever a vibration at Γ was unstable, alone or with a strain, whose stiffness was taken from the learned potential. So only distortions with this cell's period were tried. Each other phase has its own search and relaxations, in a cell and on a k-mesh of its own. The α-PbO₂-type cell had no test of its vibrations in DFT. HSE06's energies are for the r²SCAN+rVV10 structures, as PBEsol's on a fine k-mesh plus the hybrid's change from it on a coarse one.", "definitions": "A formula unit is that of the undoped host, TiO₂, with its share of any added or missing atoms. Energies have no zero-point or thermal part, and no surfaces. A cell's framework is the bonds of the cations on Ti's sites, up to 1.3 times each one's mean length. The cell counts as its phase while it keeps most of the ideal framework's bonds, gains few others, and keeps roughly its shape, so it may be tilted, distorted, or rebuilt around a dopant. Coordinations are Hoppe's effective ones.", "known_errors": ["Against measurements, where the first method is judged by marks that were set beforehand.", "The enthalpy from undoped rutile to anatase, brookite and α-PbO₂-type TiO₂, in r²SCAN+rVV10, PBEsol, the LDA and HSE06: 3 changes are off by 169%, 287%, 240% and 305% of their mean size (mark 50%); the sign is right in 0, 0, 0 and 0 of 3 (mark 100%). That misses.", "Every method here puts undoped anatase, brookite and α-PbO₂-type TiO₂ below rutile, though all three are measured to lie above it.", "In four cases, finer k-meshes moved these energies by up to 1.5 meV per formula unit (6% of that difference), and HSE06's by up to 4 meV (1% of that one).", "A doped cell is one arrangement, and not an average over them. So the arrangement, and the cell's shape, can decide the sign of a change, and of a trend with the share.", "The learned potential slightly favours polar forms. Of the first 135 cells that were searched again from another seed, two ended lower, by 1 and 4 meV per formula unit. "], "the anatase phase's energy over the rutile one's, in meV per formula unit": {"r²SCAN+rVV10": 46.4, "PBEsol": -15.5, "LDA": 12.2, "HSE06": -37.7, "methods_agree_on_the_sign": "no"}, "the α-PbO₂-type phase's energy over the rutile one's, in meV per formula unit": {"r²SCAN+rVV10": -20.7, "PBEsol": -17.0, "LDA": -25.3, "HSE06": -0.6, "methods_agree_on_the_sign": "too close to tell"}, "changes": {"from": "rutile TiO₂, stress-free", "the anatase phase's energy over the rutile one's, in meV per formula unit": {"r²SCAN+rVV10": 50.7, "PBEsol": 47.3, "LDA": 46.8, "HSE06": 53.6, "methods_agree_on_the_sign": "yes"}, "the α-PbO₂-type phase's energy over the rutile one's, in meV per formula unit": {"r²SCAN+rVV10": 5.9, "PBEsol": 5.4, "LDA": 3.2, "HSE06": 5.6, "methods_agree_on_the_sign": "yes"}}, "each_phase_in_r²SCAN+rVV10": {"rutile": {"space_group": "C2/m", "a_b_c_A": [4.623, 4.623, 3.013], "volume_per_formula_unit_A3": 32.19, "mean_bond_A_and_coordination": {"Ti": [1.951, 5.8], "Sb": [1.988, 6.0], "Sc": [2.072, 6.0]}, "framework's_bonds": {"ideal": 48, "lost": 0, "new": 0}, "largest_shift_from_an_ideal_site_A": 0.12, "HSE06_gap_eV": 3.63}, "anatase": {"space_group": "Cm", "a_b_c_A": [3.812, 3.815, 9.723], "volume_per_formula_unit_A3": 35.35, "mean_bond_A_and_coordination": {"Ti": [1.948, 5.9], "Sc": [2.065, 5.9], "Sb": [1.972, 6.0]}, "framework's_bonds": {"ideal": 48, "lost": 0, "new": 0}, "largest_shift_from_an_ideal_site_A": 0.13, "HSE06_gap_eV": 3.82}, "α-PbO₂-type": {"space_group": "C2", "a_b_c_A": [4.587, 5.552, 4.958], "volume_per_formula_unit_A3": 31.57, "mean_bond_A_and_coordination": {"Ti": [1.937, 5.4], "Sb": [1.993, 6.0], "Sc": [2.084, 5.9]}, "framework's_bonds": {"ideal": 48, "lost": 0, "new": 0}, "largest_shift_from_an_ideal_site_A": 0.16, "HSE06_gap_eV": 3.96}}, "run_times": ["a search with the learned potential PET-MAD, 3 runs (24 atoms): 57 to 76 s each on 16 vCPUs (Intel Xeon).", "PBEsol relaxation in VASP, 14 runs (24 atoms): 91 to 994 s each on 16 vCPUs (AMD EPYC).", "PBEsol forces on displaced atoms in VASP, 8 runs (24 atoms): 673 to 1,150 s each on 16 vCPUs (AMD EPYC, Intel Xeon).", "r²SCAN+rVV10 relaxation in VASP, 3 runs (24 atoms): 481 to 1,296 s each on 16 vCPUs (AMD EPYC).", "PBEsol permittivity and Born charges by perturbation theory in VASP, 3 runs (24 atoms): 989 to 1,691 s each on 16 vCPUs (AMD EPYC).", "r²SCAN+rVV10 forces on displaced atoms in VASP, 8 runs (24 atoms): 596 to 1,400 s each on 16 vCPUs (AMD EPYC).", "r²SCAN+rVV10 relaxation under constant forces in VASP, 3 runs (24 atoms): 1,034 to 1,589 s each on 16 vCPUs (AMD EPYC, Intel Xeon).", "r²SCAN+rVV10 levels on a fine mesh in VASP (24 atoms): 528 s on 16 vCPUs (AMD EPYC).", "PBEsol relaxation under constant forces in VASP (24 atoms): 581 s on 16 vCPUs (AMD EPYC).", "PBEsol levels on a fine mesh in VASP, 4 runs (24 atoms): 216 to 325 s each on 16 vCPUs (AMD EPYC, Intel Xeon).", "LDA relaxation in VASP, 3 runs (24 atoms): 80 to 506 s each on 16 vCPUs (AMD EPYC).", "LDA forces on displaced atoms in VASP, 3 runs (24 atoms): 660 to 716 s each on 16 vCPUs (AMD EPYC, Intel Xeon).", "LDA permittivity and Born charges by perturbation theory in VASP (24 atoms): 1,313 s on 16 vCPUs (AMD EPYC).", "LDA relaxation under constant forces in VASP (24 atoms): 992 s on 16 vCPUs (Intel Xeon).", "LDA levels on a fine mesh in VASP (24 atoms): 390 s on 16 vCPUs (AMD EPYC).", "HSE06 single point in VASP, 3 runs (24 atoms): 619 to 845 s each on 32 vCPUs (AMD EPYC).", "dielectric-dependent hybrid single point in VASP (24 atoms): 703 s on 32 vCPUs (AMD EPYC).", "a search with the learned potential PET-MAD (24 atoms): 124 s on 32 vCPUs (AMD EPYC)."]}